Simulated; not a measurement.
{"material": "amorphous SiO₂/largely crystalline HfO₂ with an oxide layer of 50% Ac and 50% Zr", "family": "dipole layers between amorphous silica and largely crystalline hafnia", "design": {"dopant": "Zr", "codopant": "Ac", "share": 50}, "added_cations_1e14_per_cm2": {"Ac": 3.63, "Zr": 3.63}, "method": "Learned potentials made this structure. NEP89 quenched the two films, and PET-MAD relaxed them, and then, with every mass set to 25 u, melted the middle of the stack at 5000 K, held it at 3200 K for 4.5 ps, cooled it to 1400 K in 9 ps and then to 100 K, and relaxed it. r²SCAN at 500 eV (PAW, Γ point, dipole correction) then relaxed it for up to 12 steps, towards 0.12 eV/Å. Atoms tagged 0 stayed where the potentials put them, and those tagged 2 moved as one body. The undoped stacks' and crystalline oxides' values were calculated beforehand in the DFT code, with the same PAW files. A threshold shift is the vacuum step of a blank, which is the same stack with a layer of HfO₂, less this stack's.", "check_against_measurements": "This method missed its check: for six elements, differences between mean shifts were 0.32 V off, where 0.25 was allowed and predicting no change gives 0.44. That supports a large change's direction, and not its size. The other quantities are unchecked. No measured shift was compared for Ac. No measured shift was compared for Zr.", "limits": "There is no silicon channel, gate metal or fixed charge, and the layer was put at the interface by hand. The potentials have no explicit long-range electrostatics. PET-MAD's energies favour large dipoles more than r²SCAN's do, so it probably exaggerates differences between layers. The slab's free faces can set its gap. The melt's height is fixed by an assumed volume for each oxide, which the added thickness mostly repeats.", "note": "This is one small glass. Its step scatters from glass to glass by 0.6 to 1.2 V, depending on the layer, so only the mean of many is a prediction. A state's shares are as the DFT code divides it among the atoms, and another division would give other shares.", "zero_of_the_shifts": "The blank only adds HfO₂ to HfO₂, which should shift nothing, yet its vacuum step lies 0.26 ± 0.05 V from that of the stack with no layer, for an unknown cause. So the zero of these shifts is unsure by about that much, and those from the blank were mostly more negative than the measured ones.", "threshold_shift_of_all_cells_V": {"mean": -0.488, "standard_error": 0.071, "cells": 126, "mean_from_the_stack_with_no_layer": -0.225}, "r2SCAN": {"vacuum_step_hafnia_less_silica_eV": -1.059, "slab_gap_eV": 4.26, "highest_filled_state_shares": {"O": 0.94, "Si": 0.01, "Hf": 0.01, "Ac": 0.01, "Zr": 0.02}, "lowest_empty_state_shares": {"O": 0.43, "Si": 0.0, "Hf": 0.55, "Ac": 0.02, "Zr": 0.0}, "threshold_shift_V": -0.802, "largest_force_left_eV_per_angstrom": 0.085, "dopants": {"Ac": {"effective_coordination_number": 5.18, "oxygen_bond_angstrom": 2.525, "share_of_its_oxygens_on_Si": 0.27, "share_of_its_oxygens_on_Hf": 0.64}, "Zr": {"effective_coordination_number": 5.04, "oxygen_bond_angstrom": 2.066, "share_of_its_oxygens_on_Si": 0.37, "share_of_its_oxygens_on_Hf": 0.53}}, "Si_O_Si_bridges": 42, "oxygens_on_one_Si": 12, "O_O_bonds": 0}, "structure_from_the_learned_potentials": {"cell_angstrom": [10.5, 10.5, 30.0], "elements": "O O O O Si O Si O O O O O Si O O Si Si Si O Si Si O O O Si O Si O O Si O O O Si O O O O O Si Si O O Si O O O O O Si Si O O O O O O Si Si O Si O O O Si Si O O Si O O Si O Hf Hf O O O O O O O O O O O O Hf O O Hf Hf O O O Hf Hf O O Hf O Hf Hf O Hf Hf Hf Hf O O Hf O Hf O O O O O O O O O O Hf O O O O Hf Hf Hf Hf O O O O Hf O Hf O O Hf O O O O Ac O Zr Ac O O Zr O Zr O O Ac O Zr O Ac O O O O", "tags": "0100111100100001010001101111000100100000111011001000101111110001101011012121122222111221122212221112111211211122221211112111212221121222222121111111111111111111111111", "positions_angstrom": [[7.958, 3.794, 7.849], [6.177, 8.471, 10.182], [5.118, 6.359, 5.549], [9.864, 5.05, 6.298], [2.894, 9.806, 9.735], [1.032, 3.032, 10.19], [4.446, 4.55, 10.351], [2.995, 8.915, 11.09], [9.252, 0.925, 8.001], [0.346, 1.408, 5.868], [6.223, 5.42, 14.314], [6.62, 9.999, 7.863], [1.799, 3.466, 8.812], [5.679, 4.941, 7.638], [5.818, 0.955, 5.69], [0.408, 8.688, 13.863], [1.825, 1.175, 6.545], [7.123, 7.754, 11.262], [1.164, 7.209, 6.756], [4.845, 2.131, 6.241], [5.746, 4.946, 6.005], [5.922, 3.938, 9.87], [4.72, 4.667, 12.023], [1.703, 10.051, 6.551], [1.875, 1.933, 11.079], [4.545, 5.917, 18.715], [6.218, 5.275, 15.967], [7.544, 4.385, 16.251], [5.318, 7.782, 7.879], [0.31, 5.913, 7.33], [3.46, 8.271, 6.204], [3.202, 2.262, 11.878], [8.858, 8.914, 9.03], [5.643, 9.071, 8.812], [6.076, 0.417, 12.838], [2.117, 8.838, 8.629], [7.311, 4.863, 5.54], [4.976, 3.59, 5.489], [1.847, 2.175, 7.833], [2.095, 8.552, 7.031], [9.494, 7.518, 9.6], [0.147, 9.315, 12.386], [7.519, 0.4, 10.297], [9.296, 1.217, 6.371], [2.407, 2.028, 15.05], [3.32, 3.707, 9.451], [4.357, 10.012, 9.13], [9.771, 6.56, 8.355], [8.331, 6.941, 10.578], [6.4, 3.652, 8.322], [5.002, 7.804, 6.279], [8.697, 2.614, 5.795], [0.407, 7.483, 10.342], [8.28, 0.032, 5.822], [10.055, 0.3, 10.35], [7.636, 8.982, 12.212], [3.85, 6.057, 10.072], [8.839, 0.03, 9.32], [7.362, 0.119, 11.932], [7.065, 0.694, 16.589], [6.719, 10.214, 6.226], [3.318, 1.574, 5.967], [5.481, 2.404, 7.751], [0.883, 1.34, 12.273], [10.178, 0.299, 11.958], [8.514, 4.124, 6.353], [2.196, 0.69, 10.049], [6.064, 8.851, 5.601], [5.309, 5.814, 13.028], [4.725, 4.724, 16.298], [1.253, 4.799, 8.062], [2.553, 6.813, 13.873], [6.316, 2.413, 22.688], [8.863, 9.613, 20.393], [7.78, 2.411, 24.08], [10.235, 7.75, 20.847], [0.138, 9.951, 14.829], [1.063, 5.914, 22.691], [1.063, 9.418, 22.687], [1.066, 2.416, 22.697], [9.038, 9.426, 22.49], [3.827, 7.667, 24.446], [5.051, 0.64, 20.847], [7.817, 7.96, 19.795], [5.067, 9.243, 18.531], [6.633, 4.159, 24.51], [3.79, 9.428, 22.491], [10.19, 9.527, 16.726], [10.009, 4.39, 20.809], [3.825, 4.165, 24.457], [5.203, 7.662, 22.981], [7.785, 5.91, 24.079], [7.214, 5.485, 19.636], [1.388, 7.666, 24.499], [9.041, 2.414, 22.498], [5.197, 0.664, 22.98], [8.911, 6.203, 20.364], [2.508, 0.655, 20.633], [2.557, 7.569, 20.643], [10.447, 0.666, 22.982], [0.747, 7.812, 17.124], [6.161, 7.068, 18.854], [3.847, 9.319, 20.415], [6.638, 7.661, 24.506], [3.526, 5.737, 20.411], [6.078, 0.734, 18.353], [7.785, 9.415, 24.076], [3.723, 2.292, 20.317], [10.237, 0.634, 20.788], [1.72, 0.152, 17.043], [2.535, 5.914, 24.076], [6.312, 9.413, 22.691], [2.534, 2.415, 24.085], [9.073, 4.165, 24.453], [9.379, 3.358, 18.464], [1.381, 0.663, 24.509], [7.558, 0.42, 19.744], [2.415, 3.972, 20.391], [2.061, 5.89, 18.846], [8.501, 8.64, 16.403], [9.072, 0.663, 24.455], [6.436, 6.701, 16.815], [4.565, 10.1, 15.593], [1.034, 7.644, 19.168], [6.63, 0.664, 24.505], [1.412, 4.316, 17.058], [3.823, 0.666, 24.453], [1.384, 4.167, 24.511], [10.45, 7.666, 22.978], [1.103, 0.501, 19.239], [3.434, 9.506, 17.094], [10.449, 4.163, 22.985], [4.176, 6.814, 13.678], [9.04, 5.916, 22.494], [9.077, 7.667, 24.447], [3.792, 5.911, 22.494], [2.534, 9.418, 24.075], [3.79, 2.418, 22.499], [5.197, 4.16, 22.985], [1.452, 2.333, 18.619], [6.314, 5.909, 22.694], [0.736, 4.195, 19.111], [5.118, 7.638, 20.75], [4.989, 3.98, 20.847], [3.476, 7.622, 16.737], [2.065, 5.922, 15.114], [3.447, 0.669, 13.568], [10.23, 9.409, 18.886], [2.282, 7.093, 10.746], [9.976, 5.8, 15.979], [2.385, 9.297, 18.965], [10.061, 6.071, 18.75], [1.08, 2.269, 16.409], [9.916, 3.208, 15.661], [3.115, 5.68, 16.93], [9.864, 1.038, 17.175], [6.285, 6.772, 12.177], [7.738, 3.029, 20.366], [6.796, 2.589, 18.328], [8.384, 2.534, 16.902], [1.966, 6.264, 12.467], [6.795, 9.301, 15.047], [8.742, 0.739, 12.605], [10.095, 7.369, 14.22], [2.058, 8.392, 13.989], [4.227, 1.484, 18.501]]}, "structure_after_r2SCAN": {"cell_angstrom": [10.5, 10.5, 30.0], "elements": "O O O O Si O Si O O O O O Si O O Si Si Si O Si Si O O O Si O Si O O Si O O O Si O O O O O Si Si O O Si O O O O O Si Si O O O O O O Si Si O Si O O O Si Si O O Si O O Si O Hf Hf O O O O O O O O O O O O Hf O O Hf Hf O O O Hf Hf O O Hf O Hf Hf O Hf Hf Hf Hf O O Hf O Hf O O O O O O O O O O Hf O O O O Hf Hf Hf Hf O O O O Hf O Hf O O Hf O O O O Ac O Zr Ac O O Zr O Zr O O Ac O Zr O Ac O O O O", "tags": "0100111100100001010001101111000100100000111011001000101111110001101011012121122222111221122212221112111211211122221211112111212221121222222121111111111111111111111111", "positions_angstrom": [[7.958, 3.794, 7.849], [6.18, 8.474, 10.18], [5.118, 6.359, 5.549], [9.864, 5.05, 6.298], [2.896, 9.799, 9.741], [1.053, 3.018, 10.193], [4.446, 4.544, 10.316], [3.004, 8.91, 11.096], [9.252, 0.925, 8.001], [0.346, 1.408, 5.868], [6.28, 5.291, 14.216], [6.62, 9.999, 7.863], [1.799, 3.466, 8.812], [5.679, 4.941, 7.638], [5.818, 0.955, 5.69], [0.376, 8.501, 13.804], [1.825, 1.175, 6.545], [7.125, 7.736, 11.247], [1.164, 7.209, 6.756], [4.845, 2.131, 6.241], [5.746, 4.946, 6.005], [5.93, 3.932, 9.86], [4.734, 4.64, 11.967], [1.703, 10.051, 6.551], [1.901, 1.912, 11.081], [4.636, 5.553, 18.595], [6.281, 4.967, 15.845], [7.588, 4.038, 16.057], [5.318, 7.782, 7.879], [0.31, 5.913, 7.33], [3.46, 8.271, 6.204], [3.24, 2.273, 11.83], [8.858, 8.914, 9.03], [5.643, 9.071, 8.812], [6.142, 0.406, 12.774], [2.117, 8.838, 8.629], [7.311, 4.863, 5.54], [4.976, 3.59, 5.489], [1.847, 2.175, 7.833], [2.095, 8.552, 7.031], [9.494, 7.515, 9.602], [0.203, 9.202, 12.338], [7.576, 0.408, 10.291], [9.296, 1.217, 6.371], [2.503, 1.792, 15.033], [3.328, 3.724, 9.401], [4.357, 10.012, 9.13], [9.771, 6.56, 8.355], [8.32, 6.912, 10.554], [6.4, 3.652, 8.322], [5.002, 7.804, 6.279], [8.697, 2.614, 5.795], [0.416, 7.465, 10.326], [8.28, 0.032, 5.822], [10.12, 0.238, 10.334], [7.689, 8.949, 12.181], [3.879, 6.064, 10.037], [8.881, 0.026, 9.327], [7.447, 0.099, 11.924], [7.136, 0.379, 16.414], [6.719, 10.214, 6.226], [3.318, 1.574, 5.967], [5.481, 2.404, 7.751], [0.951, 1.254, 12.263], [10.259, 0.206, 11.947], [8.514, 4.124, 6.353], [2.21, 0.69, 10.015], [6.064, 8.851, 5.601], [5.326, 5.747, 12.991], [4.796, 4.375, 16.132], [1.253, 4.799, 8.062], [2.544, 6.626, 13.846], [6.4, 2.064, 22.572], [8.926, 9.265, 20.276], [7.864, 2.062, 23.965], [10.332, 7.393, 20.744], [0.007, 9.734, 14.78], [1.147, 5.565, 22.576], [1.147, 9.069, 22.572], [1.15, 2.068, 22.582], [9.122, 9.078, 22.375], [3.911, 7.318, 24.331], [5.13, 0.292, 20.739], [7.903, 7.602, 19.71], [5.113, 8.915, 18.385], [6.717, 3.81, 24.394], [3.874, 9.079, 22.376], [10.201, 9.198, 16.676], [10.098, 4.04, 20.692], [3.909, 3.816, 24.342], [5.287, 7.313, 22.866], [7.869, 5.562, 23.964], [7.308, 5.139, 19.52], [1.472, 7.317, 24.384], [9.125, 2.066, 22.383], [5.281, 0.315, 22.864], [9.002, 5.859, 20.246], [2.583, 0.32, 20.524], [2.646, 7.224, 20.521], [10.531, 0.318, 22.867], [0.834, 7.516, 17.008], [6.254, 6.707, 18.758], [3.943, 8.988, 20.284], [6.722, 7.313, 24.39], [3.613, 5.375, 20.289], [6.141, 0.388, 18.174], [7.869, 9.066, 23.961], [3.796, 1.955, 20.202], [10.295, 0.296, 20.681], [1.744, -0.193, 16.948], [2.619, 5.565, 23.961], [6.396, 9.064, 22.576], [2.618, 2.066, 23.97], [9.157, 3.817, 24.338], [9.464, 3.078, 18.285], [1.465, 0.315, 24.394], [7.616, 0.034, 19.578], [2.493, 3.624, 20.276], [2.15, 5.538, 18.737], [8.506, 8.289, 16.466], [9.156, 0.314, 24.34], [6.508, 6.361, 16.718], [4.618, 9.75, 15.497], [1.13, 7.303, 19.056], [6.714, 0.315, 24.39], [1.452, 3.989, 16.936], [3.907, 0.318, 24.338], [1.468, 3.819, 24.396], [10.534, 7.318, 22.863], [1.173, 0.162, 19.135], [3.449, 9.125, 16.945], [10.533, 3.814, 22.87], [4.172, 6.682, 13.678], [9.124, 5.568, 22.379], [9.161, 7.319, 24.332], [3.876, 5.563, 22.378], [2.618, 9.07, 23.96], [3.874, 2.07, 22.384], [5.281, 3.811, 22.87], [1.512, 1.993, 18.52], [6.398, 5.561, 22.579], [0.8, 3.857, 18.981], [5.205, 7.295, 20.629], [5.064, 3.645, 20.74], [3.545, 7.233, 16.621], [2.076, 5.634, 15.016], [3.676, 0.593, 13.478], [10.315, 9.051, 18.812], [2.296, 7.076, 10.733], [10.035, 5.465, 15.872], [2.468, 8.966, 18.858], [10.153, 5.749, 18.633], [1.117, 1.917, 16.323], [9.97, 2.816, 15.519], [3.176, 5.303, 16.813], [9.887, 0.691, 17.168], [6.265, 6.801, 12.198], [7.853, 2.638, 20.229], [6.879, 2.225, 18.187], [8.438, 2.18, 16.745], [2.004, 6.142, 12.391], [6.873, 8.882, 14.977], [8.835, 0.672, 12.589], [10.048, 7.172, 14.106], [2.018, 8.188, 14.002], [4.312, 1.19, 18.396]]}, "run_times": ["melt and quench of 2 cells with the learned potential PET-MAD, 64 runs (166 atoms): 3,029 to 5,940 s each on 4 vCPUs (AMD EPYC, Intel Xeon).", "r²SCAN relaxation, 128 runs (166 atoms): 300 to 3,095 s each on 16 vCPUs (AMD EPYC, Intel Xeon).", "HSE06 single point, 4 runs (166 atoms): 790 to 1,558 s each on 16 vCPUs (AMD EPYC, Intel Xeon)."]}